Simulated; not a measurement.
{"material": "amorphous As₄₁Te₅₉", "family": "selector and phase-change alloys", "design": {"base": "Te", "second": "As", "second_percent": 41, "third": null, "third_percent": 0, "fourth": null, "fourth_percent": 0}, "nominal_atomic_percent": {"As": 41.0, "Te": 59.0}, "method": "One cell of this glass. A learned potential (a NEP) made a melt of about 100 atoms at 1400 K. The DFT code then cooled it on r²SCAN+rVV10's own forces, from 1200 to 300 K at 14 K/ps under 0.3 GPa, at Γ, with large-core PAW datasets, a cutoff of 300 eV, a smearing of 0.15 eV, steps of 12 fs and a loose convergence of the electrons. It then relaxed the atoms and the volume at 0 K, with its usual datasets. One cell's values scatter about the glass's. The load was chosen to bring six trial glasses near their measured densities when a learned potential cooled them. So fast a quench leaves more disorder than a real glass has, and the composition may really crystallise or unmix. The DFT code calculated the cells in r²SCAN+rVV10 at Γ, without spin. A cell counts as relaxed if no force is over 0.15 eV/Å. A learned potential proposes how the ions follow a strain or a field, and directions in which it slides are pinned. That can leave one cell's modulus a fifth too high. The moduli are Voigt's averages, an upper bound. Neighbours are counted within 0.4 Å of the sum of their covalent radii but not across four-membered rings, and their means are over the atoms. The mean bond length averages each kind of bond's median. The formation energy is from the elements' crystals, in the same build and at the same cutoff but on their own k-meshes, with no correction. The electrons' responses are plain r²SCAN's. ε∞ and the Born charges are by perturbation theory, on a shifted 2×2×2 mesh. The spectrum is the DFT code's, of independent electrons on a 2×2×2 mesh, with the empty bands raised by HSE06's shift. Tauc's line is fitted where α is 100,000 to 400,000 per cm. The index is at 1550 nm, from that spectrum alone. The index leaves out the defects' absorption, below the Tauc gap or under 0.25 eV in r²SCAN. From that cut up to the foot of the range of Tauc's fit, or to 0.2 eV above the cut if that is higher, ε₂ is capped by a curve of Tauc's form, (1 − cut/E)², which is scaled to meet the spectrum there, so that ε₂ falls to zero with no step. That shape is a choice. The cut, and the share of ε₂ that the cap keeps, are the whole glass's. A nearly gapless cell's index can be a fifth from the others'. In plain r²SCAN this cell's gap is 0.61 eV at Γ, but 0.49 eV on the spectrum's mesh, so a gap at Γ overstates its band gap.", "check_against_measurements": "None of these values has been checked against measurements.", "atoms_in_the_cell": {"As": 42, "Te": 60}, "density_g_per_cm3": 5.187, "youngs_modulus_gpa": null, "mean_coordination": 2.49, "mean_bond_length_angstrom": 2.638, "formation_energy_ev_per_atom": 0.117, "static_dielectric_constant": 19.713, "refractive_index": 3.909, "tauc_gap_ev": 0.808, "bulk_modulus_gpa": null, "shear_modulus_gpa": null, "electronic_dielectric_constant": 13.734, "hse06_gap_between_levels_at_gamma_ev": 0.933, "failures": [], "structure_relaxed_by_dft": {"cubic_cell_side_angstrom": 15.123, "positions_angstrom": {"As": [[3.626, 3.994, 2.348], [12.206, 4.359, 7.327], [14.565, 4.734, 10.337], [5.581, 15.087, 2.892], [7.797, 0.906, 8.729], [14.673, 4.579, 7.792], [1.823, 3.933, 10.717], [11.245, 8.053, 6.0], [13.97, 2.336, 10.278], [2.036, 0.971, 4.679], [9.111, 10.417, 11.978], [2.749, 8.161, 3.944], [6.27, 14.152, 9.3], [3.668, 14.263, 4.222], [11.005, 9.756, 0.226], [7.733, 12.227, 8.711], [1.221, 1.795, 9.597], [0.682, 12.847, 0.015], [10.039, 5.66, 1.501], [2.381, 14.113, 1.321], [11.218, 1.058, 14.007], [7.754, 9.063, 10.459], [2.541, 2.957, 6.138], [0.45, 2.326, 7.34], [1.619, 2.586, 2.855], [9.586, 12.258, 10.366], [8.137, 6.057, 15.058], [6.128, 10.847, 9.996], [7.076, 7.285, 6.143], [2.111, 5.415, 0.959], [13.036, 11.834, 8.241], [9.012, 14.026, 11.997], [4.837, 13.993, 6.428], [2.928, 12.718, 9.806], [11.944, 13.198, 1.2], [8.036, 3.623, 14.52], [11.859, 1.944, 6.988], [4.529, 2.441, 0.582], [1.15, 1.109, 0.931], [9.661, 2.146, 5.806], [7.63, 11.405, 13.766], [2.439, 2.404, 14.394]], "Te": [[9.191, 5.722, 5.762], [3.898, 11.045, 1.962], [12.095, 12.117, 13.929], [5.316, 10.236, 13.352], [14.89, 5.878, 5.154], [12.29, 14.397, 12.354], [0.458, 8.81, 12.398], [6.422, 14.198, 11.874], [1.896, 7.665, 6.337], [13.986, 11.381, 10.679], [6.374, 7.885, 12.326], [11.56, 8.476, 13.102], [13.781, 4.122, 1.021], [14.978, 10.207, 7.302], [2.631, 5.558, 8.883], [11.987, 12.069, 5.034], [12.2, 8.125, 8.496], [2.402, 10.159, 9.651], [8.41, 9.648, 0.457], [7.28, 13.155, 3.536], [6.145, 6.69, 2.343], [5.256, 4.695, 8.262], [7.674, 3.166, 2.533], [14.862, 4.522, 13.538], [14.269, 12.242, 2.087], [14.249, 13.733, 5.079], [8.8, 14.907, 6.605], [2.542, 7.061, 12.643], [11.363, 4.199, 9.819], [2.181, 10.688, 4.084], [12.453, 4.539, 3.968], [5.557, 3.745, 13.717], [3.753, 7.251, 0.073], [2.389, 13.528, 7.333], [11.433, 4.621, 14.705], [10.164, 6.737, 9.693], [4.355, 2.117, 7.822], [0.751, 13.323, 11.2], [2.009, 10.563, 15.109], [14.09, 14.183, 7.9], [5.351, 5.772, 4.861], [13.918, 7.924, 14.474], [9.438, 9.927, 6.192], [9.547, 1.065, 10.657], [8.96, 5.234, 12.624], [14.282, 1.872, 12.874], [13.391, 9.662, 5.006], [5.825, 11.736, 5.454], [12.925, 0.468, 0.796], [11.455, 7.872, 2.012], [2.998, 0.441, 12.778], [0.672, 7.022, 2.581], [6.049, 2.001, 4.449], [4.295, 14.02, 14.661], [7.799, 8.694, 4.08], [12.961, 1.887, 4.582], [8.342, 3.686, 7.522], [4.694, 9.615, 8.162], [9.676, 1.283, 2.34], [9.089, 14.975, 15.121]]}}, "notes_on_the_results": {"why_null": "Values of youngs_modulus_gpa, bulk_modulus_gpa and shear_modulus_gpa that aren't known to be sound are left out."}, "run_times": ["melt and quench on a learned NEP in LAMMPS, and an anneal on PET-MAD-S 1.6, of which only 4 hot melts are used here, 6 runs (98 to 102 atoms): 855 to 1,251 s each on 4 vCPUs (AMD EPYC, Intel Xeon).", "r²SCAN+rVV10 dynamics in the DFT code, for one of a quench's four stages, 16 runs (98 to 102 atoms): 151 to 280 s each on one H100.", "r²SCAN+rVV10 relaxation, 4 runs (98 to 102 atoms): 379 to 721 s each on 8 vCPUs (Intel Xeon).", "r²SCAN optical spectrum and HSE06 levels in the DFT code, 4 runs (98 to 102 atoms): 221 to 504 s each on 16 vCPUs (AMD EPYC, Intel Xeon).", "r²SCAN+rVV10 elastic constants in the DFT code, with the ions' moves proposed by the learned potential PET-MAD-S 1.6, 4 runs (98 to 102 atoms): 190 to 424 s each on 16 vCPUs (AMD EPYC, Intel Xeon).", "r²SCAN response to a field in the DFT code, 4 runs (98 to 102 atoms): 23 to 33 s each on one H100.", "r²SCAN+rVV10 force constants in the DFT code, along moves proposed by the learned potential PET-MAD-S 1.6, 4 runs (98 to 102 atoms): 171 to 364 s each on 16 vCPUs (AMD EPYC, Intel Xeon)."]}